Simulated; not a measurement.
{"what": "The least recoil energy that knocks H off a surface, as in sputtering and in the ion step of plasma atomic layer etching", "surface": "β-Si₃N₄(0001) with 6.0 OH and 6.0 NH per nm²", "kick": "It's given to the H atom, along the outward normal.", "series": "Other records change the material, its ending, the modifier, its coverage, the kicked atoms or the angle.", "method": "Born–Oppenheimer molecular dynamics in plane-wave PAW DFT, with r²SCAN in VASP, a cutoff of 400 eV and no dipole correction. It has Γ alone, Gaussian smearing of 0.08 eV, whose free energy it follows, and the PAW files H, N, O and Si.", "search": "The kicked atoms are given one common velocity, and the rest start still, at 0 K. Velocity Verlet moves them on VASP's forces, with no thermostat and a time step that keeps each move under about 0.1 Å. As bonds stretch, the electrons are solved again from spin-polarised starts, and a lower state is taken. A trial near the threshold then goes back to about where that state became the lower. The energy that it still gains is added to the outward motion of the kicked atoms and their ligands. A trial ends once the leading atom has turned back, or has come clear, with whatever it carries, by 2.5 Å more than the covalent radii's sum and at least 4 Å, or by 0.8 Å less once it's over the whole slab and pulled by under 0.2 eV/Å. One that does neither in 1.6 ps or 700 steps, or that nears the slab's next image, counts as not leaving. One that is clear counts as leaving if it has energy to spare. That is its kinetic energy along the normal, less the binding that remains and the numerical drift of the total energy, of which a hot molecule, or one with atoms that weren't kicked, is charged only its rise's share. The binding comes from the slab and the fragment calculated apart, each neutral and as it stands. Kicks are tried until one that takes it off and one that doesn't lie within 6%. That assumes that a stronger kick never does less, which can fail where the atom runs into others or can take them with it. Where that seemed likely, a weaker kick was tried too.", "limits": "This is one site and one direction, and counts only the first flight. What leaves is taken to be neutral, and the electrons stay in their lowest state that was found. Their total spin is free to change, which a real flight may be too quick for, and would then cost more. There are no vibrations, which would spread the threshold, and no spin–orbit coupling, which would lower it for a heavy open-shell atom. It isn't the ion energy at which sputtering begins, since an ion passes on only part of its energy, and that has to be turned outwards.", "check_against_measurements": "Three thresholds in r²SCAN were checked against electron-beam damage. A threshold's largest part is the energy to free an atom, which was checked by 24 elements' cohesive energies, without zero-point or spin–orbit terms. In r²SCAN those are a mean of 0.36 eV (6%) off, and the differences between elements 0.51 eV (25%), of which 94% have the right sign. The three thresholds meet the marks that were set beforehand, and those differences miss theirs, of 20%. Neither check has a surface of this sort, so it's unchecked.", "slab": "H₃₆N₆₀O₉Si₄₅, over 150 Å². The slab was cut from the bulk crystal, with five atomic planes. Its lowest layers are held at the bulk's places, and their cut bonds are capped with H. Its top was annealed with the learned potential PET-MAD-S 1.6, and r²SCAN+rVV10 then chose among several forms. The crystal's own narrow channels run straight through the slab, to its held back. Its lowest empty level lies at its back. A search found a rearranged form of the unmodified surface that r²SCAN+rVV10 puts 5.17 eV a cell lower, which wasn't used. Its lattice is r²SCAN+rVV10's, from our DFT code. Its free atoms were relaxed in r²SCAN in VASP, to a largest force of 0.03 eV/Å.", "threshold_in_r²SCAN": {"eV": 5.26, "between_eV": [5.121, 5.403], "found": "as the middle of those two kicks, to within 2.7%", "the_H_leaves_just_above_it_as": "H", "ratio_to_the_frozen_removal_energy": 1.08}, "the_kicked_atoms": {"about": "In r²SCAN, before the kick. Bonds are judged by distance, up to 1.25 times the covalent radii's sum, but none is counted between a compound's cations, and only one for an H on a non-metal. Bader's charges scatter by about 0.1 e between like atoms.", "kicked_mass_Da": 1.0, "depth_of_the_H_under_the_highest_atom_Å": 0.69, "bonds_to_the_rest_Å": {"H–N": [1.02]}, "Bader_charges_e": {"the_kicked_H": 0.48, "mean_of_the_atoms_that_hold_it": {"N": -2.0}}, "the_slab's_gap_on_these_k_points_eV": 5.01}, "frozen_removal_energy": {"about": "The energy to take the kicked atoms far away with every atom frozen, theirs and the slab's, as single points on the r²SCAN structure. The slab and the free atoms are each neutral, and each the lowest that a few starting spins led to. The other methods start from r²SCAN's electronic states, and only rVV10 has long-range dispersion. Nothing relaxes, so it's more than a desorption energy.", "eV": {"r²SCAN": 4.86, "r²SCAN+rVV10": 4.89, "PBEsol": 5.01, "RPBE": 4.59, "HSE06": 4.97}, "the_methods": "agree that it costs energy", "spread_eV": 0.42, "spread_%_of_r²SCAN's": 8.5, "moments_in_r²SCAN_μB": {"free H": 1, "the slab that is left": 1.0}}, "trials_in_r²SCAN": [{"kick_eV": 5.121, "outcome": "the H turned back", "after_fs": 17, "steps_calculated": 28, "highest_rise_Å": 1.49, "gained_by_changes_of_spin_state_eV": 0.01, "drift_of_the_total_energy_%_of_the_kick": 0.6}, {"kick_eV": 5.403, "outcome": "H leaves", "after_fs": 40, "steps_calculated": 53, "highest_rise_Å": 3.61, "kinetic_energy_along_the_normal_eV": 0.24, "binding_that_remains_eV": 0.01, "spare_eV": 0.21, "gained_by_changes_of_spin_state_eV": 0.01, "drift_of_the_total_energy_%_of_the_kick": 0.2}, {"kick_eV": 7.103, "outcome": "H leaves", "after_fs": 15, "steps_calculated": 41, "highest_rise_Å": 3.39, "kinetic_energy_along_the_normal_eV": 2.03, "binding_that_remains_eV": 0.02, "spare_eV": 2.0, "gained_by_changes_of_spin_state_eV": 0.04, "drift_of_the_total_energy_%_of_the_kick": 0.2}], "the_slowest_flight_that_left": {"about": "In r²SCAN, after the kick of 5.403 eV. The rise, the kinetic energy and the pull are along the normal, for the centre of mass of the kicked atoms with any ligands that hung on them, less any that have broken away. Their moment is that within the PAW spheres, which hold only part of it.", "columns": ["fs", "rise_Å", "kinetic_energy_eV", "the_cell's_potential_energy_eV", "pull_back_eV_per_Å", "moment_μB"], "rows": [[1.77, 0.53, 3.7, 1.64, 4.75, 0.0], [4.14, 1.04, 1.41, 3.74, 4.06, 0.0], [8.88, 1.55, 0.3, 4.8, 0.75, 0.32], [15.84, 2.0, 0.22, 4.89, -0.08, 0.38], [24.07, 2.56, 0.25, 4.87, -0.01, 0.38], [31.26, 3.05, 0.24, 4.91, 0.01, 0.38], [38.53, 3.54, 0.24, 4.83, 0.02, 0.38]], "hardest_pull_eV_per_Å": 4.76, "at_a_rise_of_Å": 0.62, "as_H_comes_clear": {"angle_from_the_normal_deg": 38, "kinetic_energy_of_its_sideways_motion_eV": 0.15, "kinetic_energy_of_the_slab_eV": 0.2, "largest_move_of_an_atom_of_the_slab_Å": 0.2}}, "least_energy_of_a_particle_that_could_give_the_kick": {"about": "By the kinematics of one elastic head-on collision, from the r²SCAN threshold. They hold only for one direct hit from behind the atom, as by an electron that has crossed a thin foil, and aren't thresholds for a plasma's ions.", "an_ion_eV": {"He": 8.19, "Ne": 29.0, "Ar": 54.8, "Kr": 112.0, "Xe": 174.0}, "an_electron_keV": 2.41}, "tests_of_the_method": {"The frozen removal energy in r²SCAN on a shifted 2×2 mesh": {"eV": 4.86, "difference_eV": 0.0, "difference_%": 0.0}}, "structure": {"about": "In Å, with atoms counted from 0.", "cell": [[13.158, 0.0, 0.0], [-6.579, 11.395, 0.0], [0.0, 0.0, 22.3]], "symbols": ["Si", "Si", "Si", "Si", "Si", "Si", "Si", "Si", "Si", "N", "N", "N", "N", "N", "N", "N", "N", "N", "N", "N", "N", "Si", "Si", "Si", "Si", "Si", "Si", "Si", "Si", "Si", "N", "N", "N", "N", "N", "N", "N", "N", "N", "N", "N", "N", "Si", "Si", "Si", "Si", "Si", "Si", "Si", "Si", "Si", "N", "N", "N", "N", "N", "N", "N", "N", "N", "N", "N", "N", "Si", "Si", "Si", "Si", "Si", "Si", "Si", "Si", "Si", "N", "N", "N", "N", "N", "N", "N", "N", "N", "N", "N", "N", "Si", "Si", "Si", "Si", "Si", "Si", "Si", "Si", "Si", "N", "N", "N", "N", "N", "N", "N", "N", "N", "N", "N", "N", "H", "H", "H", "H", "H", "H", "H", "H", "H", "H", "H", "H", "H", "H", "H", "H", "H", "H", "H", "H", "H", "H", "H", "H", "H", "H", "H", "O", "O", "O", "H", "H", "H", "O", "O", "O", "H", "H", "H", "O", "O", "O", "H", "H", "H"], "positions": [[1.52, 2.207, 3.197], [1.52, 9.804, 3.197], [8.099, 6.006, 3.197], [3.908, 4.011, 3.197], [10.487, 0.212, 3.197], [-2.672, 7.809, 3.197], [1.152, 5.177, 3.197], [7.731, 1.378, 3.197], [7.731, 8.975, 3.197], [2.193, 3.798, 3.197], [8.772, 0.0, 3.197], [-4.386, 7.597, 3.197], [-0.203, 9.989, 3.197], [6.376, 6.19, 3.197], [-0.203, 2.392, 3.197], [4.609, 2.426, 3.197], [4.609, 10.023, 3.197], [-1.97, 6.225, 3.197], [-4.406, 10.375, 3.197], [2.173, 6.577, 3.197], [8.752, 2.779, 3.197], [5.059, 1.591, 4.649], [5.059, 9.188, 4.649], [-1.52, 5.39, 4.649], [-3.908, 11.183, 4.649], [2.672, 7.384, 4.649], [9.251, 3.586, 4.649], [-1.152, 10.017, 4.649], [5.427, 6.218, 4.649], [-1.152, 2.42, 4.649], [4.386, 0.0, 4.649], [4.386, 7.597, 4.649], [-2.193, 3.798, 4.649], [0.203, 5.205, 4.649], [6.782, 1.406, 4.649], [6.782, 9.003, 4.649], [1.97, 1.372, 4.649], [1.97, 8.969, 4.649], [8.549, 5.171, 4.649], [4.406, 4.818, 4.649], [10.985, 1.02, 4.649], [-2.173, 8.617, 4.649], [1.505, 2.21, 6.096], [1.505, 9.806, 6.096], [8.083, 6.008, 6.096], [3.913, 3.997, 6.096], [10.493, 0.198, 6.096], [-2.666, 7.796, 6.096], [1.161, 5.189, 6.096], [7.74, 1.391, 6.096], [7.74, 8.988, 6.097], [2.193, 3.798, 6.119], [8.772, 0.0, 6.119], [-4.386, 7.597, 6.119], [-0.222, 9.993, 6.1], [6.357, 6.194, 6.1], [-0.222, 2.396, 6.101], [4.615, 2.409, 6.1], [4.615, 10.005, 6.1], [-1.964, 6.207, 6.1], [-4.394, 10.39, 6.101], [2.185, 6.591, 6.1], [8.764, 2.793, 6.1], [5.079, 1.588, 7.563], [5.079, 9.184, 7.564], [-1.5, 5.386, 7.564], [-3.914, 11.203, 7.564], [2.665, 7.404, 7.563], [9.243, 3.606, 7.563], [-1.165, 10.002, 7.563], [5.414, 6.203, 7.563], [-1.165, 2.405, 7.564], [4.386, 0.001, 7.667], [4.386, 7.597, 7.667], [-2.193, 3.799, 7.667], [0.22, 5.227, 7.549], [6.8, 1.429, 7.549], [6.8, 9.026, 7.549], [1.942, 1.377, 7.549], [1.942, 8.973, 7.549], [8.521, 5.175, 7.549], [4.416, 4.792, 7.549], [10.995, 0.994, 7.549], [-2.163, 8.591, 7.549], [1.536, 2.218, 9.015], [1.536, 9.814, 9.016], [8.115, 6.017, 9.015], [3.89, 4.021, 9.015], [10.469, 0.222, 9.015], [-2.689, 7.819, 9.016], [1.152, 5.158, 9.015], [7.732, 1.36, 9.015], [7.732, 8.957, 9.015], [2.193, 3.799, 9.142], [8.772, 0.0, 9.142], [-4.386, 7.598, 9.142], [-0.168, 10.012, 8.971], [6.411, 6.213, 8.97], [-0.168, 2.415, 8.971], [4.571, 2.446, 8.97], [4.571, 10.043, 8.971], [-2.007, 6.245, 8.971], [-4.404, 10.334, 8.971], [2.175, 6.535, 8.971], [8.754, 2.737, 8.971], [4.546, 1.866, 2.36], [4.546, 9.463, 2.36], [-2.033, 5.664, 2.36], [-3.89, 10.602, 2.359], [2.69, 6.803, 2.359], [9.268, 3.005, 2.359], [-0.657, 10.323, 2.36], [5.922, 6.525, 2.36], [-0.657, 2.727, 2.36], [1.971, 1.461, 2.0], [1.971, 9.058, 2.0], [8.55, 5.26, 2.0], [4.328, 4.775, 2.0], [10.907, 0.976, 2.0], [-2.251, 8.573, 2.0], [0.28, 5.159, 2.0], [6.859, 1.361, 2.0], [6.859, 8.958, 2.0], [4.103, 1.824, 9.635], [4.104, 9.421, 9.635], [-2.474, 5.623, 9.636], [-3.632, 10.24, 9.635], [2.948, 6.44, 9.634], [9.527, 2.643, 9.635], [-0.473, 10.729, 9.635], [6.107, 6.93, 9.635], [-0.473, 3.131, 9.635], [2.062, 1.391, 10.322], [2.061, 8.987, 10.322], [8.641, 5.19, 10.321], [1.872, 0.439, 10.256], [1.872, 8.035, 10.256], [8.452, 4.237, 10.257], [4.344, 4.89, 10.321], [10.923, 1.092, 10.321], [-2.236, 8.689, 10.322], [5.264, 5.203, 10.254], [11.843, 1.403, 10.255], [-1.316, 9.001, 10.256], [0.173, 5.116, 10.322], [6.751, 1.319, 10.32], [6.752, 8.915, 10.321], [-0.557, 5.757, 10.256], [6.02, 1.958, 10.25], [6.022, 9.555, 10.254]], "held_atoms": [0, 1, 2, 3, 4, 5, 6, 7, 8, 9, 10, 11, 12, 13, 14, 15, 16, 17, 18, 19, 20, 21, 22, 23, 24, 25, 26, 27, 28, 29, 30, 31, 32, 33, 34, 35, 36, 37, 38, 39, 40, 41, 105, 106, 107, 108, 109, 110, 111, 112, 113, 114, 115, 116, 117, 118, 119, 120, 121, 122], "kicked_atoms": [123], "direction_of_the_kick": [0, 0, 1], "moves_of_over_0.2_Å_by_the_end_of_the_trial_at_5.403_eV": {"H 123": [0.93, 1.97, 3.61]}}, "run_times": ["r²SCAN relaxation in VASP (150 atoms): 2,514 s on 32 vCPUs (AMD EPYC).", "single point in VASP (r²SCAN), 6 runs (149 to 150 atoms): 70 to 481 s each on 32 vCPUs (AMD EPYC, Intel Xeon).", "single points of a free atom or molecule in VASP, in several spin states (r²SCAN) (1 atoms): 19 s on 16 vCPUs (Intel Xeon).", "a leg of a r²SCAN trajectory in VASP, 3 runs (150 atoms): 2,340 to 2,681 s each on 32 vCPUs (AMD EPYC, Intel Xeon).", "single points in VASP (r²SCAN, r²SCAN+rVV10, PBEsol, RPBE), 2 runs (149 to 150 atoms): 112 to 269 s each on 32 vCPUs (AMD EPYC, Intel Xeon).", "single points of a free atom or molecule in VASP, in several spin states (r²SCAN, r²SCAN+rVV10, PBEsol, RPBE) (1 atoms): 44 s on 16 vCPUs (Intel Xeon).", "r²SCAN single point in VASP, with Bader's charges by critic2 (150 atoms): 269 s on 32 vCPUs (AMD EPYC).", "single points in VASP (r²SCAN, HSE06), 2 runs (149 to 150 atoms): 563 to 970 s each on 32 vCPUs (AMD EPYC).", "single points of a free atom or molecule in VASP, in several spin states (r²SCAN, HSE06) (1 atoms): 64 s on 16 vCPUs (AMD EPYC)."]}